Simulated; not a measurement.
{"formula": "Li2La3Pb4", "space_group": "C2/m", "property": "optical response and colour of a metal", "method": {"name": "r²SCAN", "program": "dft", "known_error": "In our tests on 21 metals, its reflectance near 633 nm missed the measured one by 4 percentage points in the median, but by 19 to 28 in copper, TiN and AuAl₂, and in an earlier test by 38 in VN."}, "notes": ["The spectrum is that of independent particles, without local fields or spin–orbit coupling. The free electrons' damping isn't calculated, but taken as 0.1 eV. The transitions between bands are smeared by 0.1 eV, and their lifetimes, which would smooth peaks and dips, are left out.", "A reflectance is a flat surface's at normal incidence, and the colour is that of its mirror reflection in daylight. They and ε are means over polarisations. The film is free-standing and has that mean ε, and the sunlight is AM1.5G. The sphere is far smaller than the wavelength, and a value for a range is a mean over photon energy.", "r²SCAN misplaces the f levels of La, so the transitions from or to them are unreliable.", "The lowest plasmon is taken as the first energy at which ε₁ rises through zero with an ε₂ under 2, or under 5 if that zero is sharp. The strongest peak of energy loss can lie far higher. Over 8 eV ε₁ often grazes zero, so the plasmon can be many eV wide, and another zero could have counted. Its energy hasn't been tested against measurement."], "values": {"unscreened_plasma_energy_of_free_electrons_eV": 2.31, "least_unscreened_plasma_energy_over_polarisations_eV": 1.96, "polarisation_of_plasmon_and_onset": "in the direction in which the crystal conducts best", "lowest_plasmon_eV": 12.19, "interband_onset_eV": null, "reflectance_percent": {"450 nm": 51, "550 nm": 48, "633 nm": 49, "650 nm": 49}, "permittivity_at_633_nm": {"ε1": 5.5, "ε2": 19}, "interband_ε2": {"0.5 eV": 31, "0.75 eV": 19, "1 eV": 19, "1.25 eV": 21, "1.5 eV": 23, "2 eV": 18, "3 eV": 15, "5 eV": 6.1}, "colour_CIELAB": {"L*": 75, "a*": 1, "b*": -2, "C*": 3}, "sunlight_absorbed_by_an_opaque_piece_percent": 50, "daylight_through_a_10_nm_film_percent": 24, "width_of_hyperbolic_range_eV": 0.0, "absorption_of_a_small_sphere_in_water_um2_per_um3": {"400 to 700 nm": 13, "700 to 1350 nm": 4.6}, "mean_interband_ε2_from_800_to_2500_nm": 21}, "structure": {"cell": {"a": 12.098, "b": 4.787, "c": 9.266, "beta": 106.92}, "sites": [["Li", "4i", 0.3138, 0, 0.6343], ["La", "2a", 0, 0, 0], ["La", "4i", 0.3692, 0, 0.3122], ["Pb", "4i", 0.0791, 0, 0.3895], ["Pb", "4i", 0.2966, 0, 0.9255]], "relaxed_in": "r²SCAN", "starting_structure": "a calculated one from the Open Quantum Materials Database"}, "ground_state": {"method": "r²SCAN", "program": "dft", "energy_above_hull_meV_per_atom": 17, "magnetic_order": "none"}, "notes_on_the_results": {"notes": ["The free electrons' plasma energy is 2.31 eV (2.6 at 33° from a, 2.3 along b and 2.0 at 50° from c). The plasmon is given for light polarised in the direction in which the crystal conducts best. That polarisation's ε₁ first rises through zero at 0.71 eV, but with an ε₂ of 29 that is too damped to count as a plasmon. The lowest zero that is sharp, or has little loss, is the plasmon at 12.19 eV.", "Up to 8 eV, the mean ε₂ of the transitions between bands has a local peak of 23 at 1.5 eV. For light polarised in the direction in which the crystal conducts best, the ε₂ of the transitions between bands is already over 1 at 0.3 eV, the lowest energy that is looked at, so no onset is given. A clear window, in which it stays under 1 just above the plasmon, is looked for only where the plasmon lies under 5 eV.", "At 633 nm, depending on the polarisation, the reflectance runs from 47 to 53%, a contrast of 6 points.", "The absorption of a small sphere of it in water has no strong, clear peak between 0.5 and 5 eV, but rises to 86 μm² per μm³ by 5 eV. The sphere's plasmon needs ε₁ near −3.5 and a small ε₂.", "From 2.53 eV to 3.64 eV, ε₁ is negative for one polarisation and positive for another, and that is the widest of several such stretches. But to count as hyperbolic it has to be larger in size than ε₂ in both, and no such range is 0.05 eV wide. Within that stretch it comes nearest at 3.04 eV, where ε is −2.8 + 15i at 36° from c and 2.8 + 15i at 53° from a."]}, "run_times": {"this_property": ["r²SCAN single point with independent-particle optics (9 atoms, 240 k-points, 154 bands, k·p interpolation between the k-points): 4.4 min on 4 vCPUs (Intel Xeon)."]}}